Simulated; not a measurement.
{"formula": "Hf3VFe4", "space_group": "P4/mmm", "property": "plasma frequency and Fermi velocity", "method": {"name": "r²SCAN", "program": "The DFT code and BoltzTraP2 26.3.1", "known_error": "In our tests on 28 metals, its plasma frequencies missed the measured ones by 13% in the median and were mostly too high, most of all in the magnets Fe and FeSn, at 1.7 and 2.6 times the measured."}, "notes": ["BoltzTraP2 interpolated the bands from 1088 irreducible k-points. The sums over the Fermi surface are at 300 K, without spin–orbit coupling. The plasma frequency is Drude's, unscreened. All electrons are taken to have one mean free path λ, which isn't calculated. Correlations that make electrons heavier are left out.", "These are the figures of the magnetic order that is given, and can change much with that order.", "The remaining notes are on the crystal's structure and ground state.", "r²SCAN puts the magnetic metals Cr, Fe and Co too low in energy beside many of their compounds, so one that has been made can seem unstable, most of all where that element is among its competing phases.", "r²SCAN can give a metal moments that are too large, or that the real one lacks, and can choose the wrong order."], "values": {"plasma_frequency_eV": 3.98, "rms_fermi_velocity_1e5_m_per_s": 3.98, "resistivity_times_mean_free_path_1e-16_ohm_m2": 13.8, "lowest_plasma_frequency_eV": 3.62, "highest_plasma_frequency_eV": 4.15, "resistivity_times_mean_free_path_along_best_axis_1e-16_ohm_m2": 12.1, "resistivity_times_mean_free_path_along_worst_axis_1e-16_ohm_m2": 19.0, "spin_polarisation_of_current_percent": 38}, "structure": {"cell": {"a": 3.096, "c": 12.54}, "sites": [["Hf", "1a", 0, 0, 0], ["Hf", "2g", 0, 0, 0.2521], ["V", "1b", 0, 0, 0.5], ["Fe", "2h", 0.5, 0.5, 0.1276], ["Fe", "2h", 0.5, 0.5, 0.39]], "relaxed_in": "r²SCAN", "starting_structure": "a guess, made by putting other elements into a known structure and scaling its cell"}, "ground_state": {"method": "r²SCAN", "program": "dft", "energy_above_hull_meV_per_atom": 121, "magnetic_order": "ferrimagnetic"}, "notes_on_the_results": {"notes": ["The plasma frequency is 4.15 eV in the ab plane and 3.62 along c, with a root mean square of 3.98.", "The resistivity times λ is 12.1 × 10⁻¹⁶ Ω m² in the ab plane and 19.0 along c, with a harmonic mean of 13.8.", "The mean plasma frequency is 3.31 eV for the majority spin and 2.21 eV for the minority spin, which add in squares. In these sums the two spins have 0.38 and 0.20 states per eV and atom, with root-mean-square velocities of 4.07 and 3.79 × 10⁵ m/s. With one relaxation time, the current's spin polarisation is 38%, in favour of the majority spin."]}, "run_times": {"this_property": ["r²SCAN single point with band energies, 8 runs (8 atoms, 726 k-points, spin-polarised): from 22 s (bands at 84 k-points) to 48 s (bands at 320 k-points) on 16 vCPUs (AMD EPYC), summing to 4.5 min.", "BoltzTraP2, band interpolation and Boltzmann transport, 4 runs (8 atoms, 14 bands): from 7 s (396 irreducible k-points) to 16 s (1,088 irreducible k-points) on 4 vCPUs (AMD EPYC), summing to 39 s.", "Together these used 75 vCPU-minutes."]}}